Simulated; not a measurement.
{"subject": "A step of wet etching: the Ge–O bond of Ge(OH)₃–OGe(OH)₃, attacked in water by HF₂⁻, with 6 further water molecules", "context": "The cluster is a free molecule that stands for one site of GeO₂, with no lattice to hold it. The etchant is met in buffered and dilute HF. Clusters and etchants are crossed systematically, so this needn't be a workable etch, and one step's rate isn't a film's etch rate.", "cluster_smiles": "[OH][Ge]([OH])([OH])[O:2][Ge:1]([OH])([OH])[OH]", "etchant_smiles": "[F-:3].F", "numbered_atoms": "1 is the centre, 2 leaves it, and 3 or an atom like it attacks. Protons on N, O, S and halogens are free to move, so the names are of the starting forms.", "total_charge": -1, "method": {"search": "A learned potential (OrbMol-v2), with a correction for the solvent that we fitted to DFT, searched at random for the complexes, intermediates and saddles, with protons passing directly or by way of the other molecules. It kept only paths on which the named etchant breaks the named bond, though a water may bind the centre too, and which leave the cluster's other bonds whole. So an attack by another of the molecules, on another bond or on a capping group may be faster. Most of that search ran on a quicker network that we taught to copy the potential, which then refined the lowest. All structures are closed shells, so no path by way of radicals, or of the solid's own electrons and holes, was searched.", "structures_and_vibrations": "B3LYP-D4 in PySCF, in a C-PCM continuum of water with SMD's radii (but at least 2 Å for metals), then converged the lowest candidates, followed each saddle downhill to both its ends by relaxations in short steps, and gave the vibrations, by differences of its forces. Its basis is def2-SVP on H to F, and def2-TZVP on heavier atoms without the main groups' f functions, with diffuse functions on N, chalcogens and halogens. Every structure, vibration and energy here is from DFT or beyond. ", "energies": "Final energies are single points by PySCF, in the def2-TZVPD basis with density fitting, in SMD's continuum of water at 25 °C, with SMD18's radii for Br and I and at least 2 Å for each metal. Elements past Kr have def2's scalar-relativistic core potentials, and there is no other relativity, no spin–orbit coupling and no counterpoise correction. The second continuum is C-PCM, with 1.2 times the van der Waals radii (1.32 Å for H, and at least 2.4 Å for metals) and no surface tensions. The values in a vacuum are on the same structures. There most ions with two or more negative charges don't bind their last electrons, which only the basis holds in. CCSD(T) is a composite estimate of its basis limit in a vacuum, with ωB97M-V's solvation energy added: Hartree–Fock in quadruple zeta, MP2's correlation extrapolated from triple and quadruple zeta (both by PySCF), and Psi4's DLPNO-CCSD(T) less its local MP2 in triple zeta, with its normal cut-offs, but for a tight one on pairs and looser ones on triples. The bases are jun-cc-pV(n+d)Z for H, B to F and Al to Cl, cc-pwCVnZ for the d block, and aug-cc-pwCVnZ less its highest diffuse shell for the heavier p block, with core potentials from Cu on. The d block's outer cores and the heavier p block's d shells are correlated, and other cores are frozen. On 14 small reactions of ours, the local approximation was 0.014 eV (0.6% of their mean size) from canonical CCSD(T) on average, and at most 0.04 eV (3%), and bound every complex a little too weakly.", "charges_and_bond_orders": "Charges, Wiberg's bond orders (both in intrinsic atomic orbitals) and frontier levels are ωB97M-V's in SMD. Atoms are numbered by their lines in that point's own structure, and angles are in degrees.", "free_energies": "A free energy adds to each method's energy the zero-point and thermal terms of a rigid rotor and harmonic oscillator, with Grimme's free-rotor entropy for soft modes, at 1 mol/L. Each state is the lowest arrangement that was found for it, with no symmetry number or entropy of conformers, so values are for one bond. Changes of conformer and of hydrogen bonds, the moves of protons away from an intermediate's centre or within the reactants' and products' complexes, and a metal's uptake of water are all taken to be fast.", "barriers_and_rates": "The barrier is the largest rise in free energy along the path, from the separate reactants, their complex, or any intermediate that is reached before that rise's top. B3LYP-D4, with estimated thermal terms, judges which minima off the path are so reached. But where such a minimum seemed deep enough to raise the barrier, and its way in lay within about 30 kJ/mol of that top, ωB97M-V at 25 °C settles it for all methods. Every method's barrier is along the path that is lowest by ωB97M-V, which needn't be its own lowest. Rates are Eyring's, with no tunnelling or recrossing. The continuum is that of pure water at 25 °C at every temperature, which is a rough stand-in for a hot or concentrated bath, and its own entropy is counted in the energy. Bringing molecules together costs a gas's entropy here, so a barrier from the separate reactants probably grows too fast with temperature, by roughly 15 kJ/mol in 100 K, and these rates give no reliable activation energy."}, "known_errors": "These calculations missed their check against measurements, in every method. On 31 measured rates of molecules in water, ωB97M-V's barriers are 13 kJ/mol (17%) off on average, which is over a hundredfold in rate. It orders 49 of 53 clearly different pairs of molecules' rates rightly, but its differences are about as far off as the measured ones are large. Against 19 etch rates of Si, Ge and their compounds, each taken as one site's barrier, it's 27 kJ/mol (30%) off, and orders only 16 of 21 clear pairs rightly, so it doesn't predict selectivities. Its 22 activation energies are 30 kJ/mol (51%) too low on average. No molecule tested an oxidation, fluoride's attack on Si, or any bond of Si or Ge but Si–O, and nothing tested HfO₂, ZrO₂, a low-k film or any III–V compound but AlN. In our own tests, three new searches in place of the one, with an earlier and less thorough way of following them up, moved 102 barriers by 4 kJ/mol (6%) on average, 13 of them by over 10, and by at most 26. Converging and vibrating the structures again in a triple-zeta basis on every atom moved 21 smaller cases' barriers by 1.2 kJ/mol (1.4%) on average, and by at most 4. The forces leave out the grid's response. Adding it, on a finer grid, moved 34 structures' free energies by 0.3 kJ/mol on average (0.4% of a typical barrier), and by at most 3.", "separate_reactants": {"about": "The zero of every level is the cluster alone at 1 mol/L, and the etchant together with its waters at 1 mol/L, each in the continuum.", "cluster": {"centre": "Ge6", "centre's_charge": 1.8, "centre's_neighbours": [{"atoms": "Ge6–O5", "group": "O(Ge), which leaves", "length_ang": 1.78, "bond_order": 0.73, "charge": -0.94, "hydrogen_bonds_accepted": 0}, {"atoms": "Ge6–O7", "group": "OH", "length_ang": 1.769, "bond_order": 0.79, "charge": -0.87, "hydrogen_bonds_accepted": 0, "angle_from_the_leaving_atom": 110}, {"atoms": "Ge6–O8", "group": "OH", "length_ang": 1.774, "bond_order": 0.78, "charge": -0.88, "hydrogen_bonds_accepted": 0, "angle_from_the_leaving_atom": 110}, {"atoms": "Ge6–O9", "group": "OH", "length_ang": 1.768, "bond_order": 0.79, "charge": -0.87, "hydrogen_bonds_accepted": 0, "angle_from_the_leaving_atom": 111}], "highest_filled_eV": -11.494, "lowest_empty_eV": 0.254}, "etchant_with_its_waters": {"molecules": "HF₂⁻ + 6 H₂O", "highest_filled_eV": -11.17}}, "mechanism": "associative: the centre takes a new group, and the bond breaks afterwards", "lowest_path_found": [{"point": "the reactants' complex", "molecules": "Ge₂H₆O₇ + 2 F⁻ + H₃O⁺ + 5 H₂O", "free_energy_at_25_C_kJ_per_mol": {"PBE0-D3(BJ)": -0.4, "r²SCAN-D4": -4.6, "LC-ωPBE-D3(BJ)": 9.5}, "centre": "Ge6", "centre's_charge": 1.76, "centre's_neighbours": [{"atoms": "Ge6–O5", "group": "O(Ge), which leaves", "length_ang": 1.797, "bond_order": 0.68, "charge": -0.92, "hydrogen_bonds_accepted": 1}, {"atoms": "Ge6–O7", "group": "OH", "length_ang": 1.764, "bond_order": 0.81, "charge": -0.85, "hydrogen_bonds_accepted": 1, "angle_from_the_leaving_atom": 111}, {"atoms": "Ge6–O8", "group": "OH", "length_ang": 1.758, "bond_order": 0.83, "charge": -0.89, "hydrogen_bonds_accepted": 0, "angle_from_the_leaving_atom": 108}, {"atoms": "Ge6–O9", "group": "OH", "length_ang": 1.779, "bond_order": 0.76, "charge": -0.86, "hydrogen_bonds_accepted": 1, "angle_from_the_leaving_atom": 108}]}, {"point": "saddle 1", "what": "Between the two ends of its descents, Ge6–F10 forms.", "unstable_mode_per_cm": "97i", "that_mode_mostly_changes": ["Ge6–F10"], "free_energy_at_25_C_kJ_per_mol": {"PBE0-D3(BJ)": 15.5, "r²SCAN-D4": 8.6, "LC-ωPBE-D3(BJ)": 19.7}, "centre": "Ge6", "centre's_charge": 1.76, "centre's_neighbours": [{"atoms": "Ge6–O5", "group": "O(Ge), which leaves", "length_ang": 1.764, "bond_order": 0.75, "charge": -0.94, "hydrogen_bonds_accepted": 0}, {"atoms": "Ge6–O7", "group": "OH", "length_ang": 1.794, "bond_order": 0.72, "charge": -0.85, "hydrogen_bonds_accepted": 1, "angle_from_the_leaving_atom": 104}, {"atoms": "Ge6–O8", "group": "OH", "length_ang": 1.784, "bond_order": 0.75, "charge": -0.84, "hydrogen_bonds_accepted": 1, "angle_from_the_leaving_atom": 111}, {"atoms": "Ge6–O9", "group": "OH", "length_ang": 1.783, "bond_order": 0.76, "charge": -0.84, "hydrogen_bonds_accepted": 1, "angle_from_the_leaving_atom": 116}, {"atoms": "Ge6–F10", "group": "F", "length_ang": 2.53, "bond_order": 0.12, "charge": -0.68, "hydrogen_bonds_accepted": 1, "angle_from_the_leaving_atom": 83}]}, {"point": "intermediate 1", "what": "an adduct", "molecules": "Ge₂H₆O₇F⁻ + F⁻ + H₃O⁺ + 5 H₂O", "free_energy_at_25_C_kJ_per_mol": {"PBE0-D3(BJ)": 3.2, "r²SCAN-D4": -9.2, "LC-ωPBE-D3(BJ)": 6.0}, "centre": "Ge6", "centre's_charge": 1.75, "centre's_neighbours": [{"atoms": "Ge6–O5", "group": "O(Ge), which leaves", "length_ang": 1.886, "bond_order": 0.54, "charge": -0.94, "hydrogen_bonds_accepted": 1}, {"atoms": "Ge6–O7", "group": "OH", "length_ang": 1.789, "bond_order": 0.75, "charge": -0.91, "hydrogen_bonds_accepted": 0, "angle_from_the_leaving_atom": 94}, {"atoms": "Ge6–O8", "group": "OH", "length_ang": 1.813, "bond_order": 0.7, "charge": -0.85, "hydrogen_bonds_accepted": 1, "angle_from_the_leaving_atom": 89}, {"atoms": "Ge6–O9", "group": "OH", "length_ang": 1.827, "bond_order": 0.66, "charge": -0.84, "hydrogen_bonds_accepted": 2, "angle_from_the_leaving_atom": 90}, {"atoms": "Ge6–F10", "group": "F", "length_ang": 1.878, "bond_order": 0.47, "charge": -0.66, "hydrogen_bonds_accepted": 0, "angle_from_the_leaving_atom": 175}]}, {"point": "saddle 2", "what": "Between the two ends of its descents, H31 moves from O15 to O5.", "unstable_mode_per_cm": "626i", "that_mode_mostly_changes": ["O15–H31", "O5–H31"], "free_energy_at_25_C_kJ_per_mol": {"PBE0-D3(BJ)": 9.8, "r²SCAN-D4": -2.3, "LC-ωPBE-D3(BJ)": 17.4}, "centre": "Ge6", "centre's_charge": 1.76, "centre's_neighbours": [{"atoms": "Ge6–O5", "group": "OH(Ge), which leaves", "length_ang": 1.967, "bond_order": 0.45, "charge": -0.85, "hydrogen_bonds_accepted": 0}, {"atoms": "Ge6–O7", "group": "OH", "length_ang": 1.783, "bond_order": 0.75, "charge": -0.87, "hydrogen_bonds_accepted": 1, "angle_from_the_leaving_atom": 93}, {"atoms": "Ge6–O8", "group": "OH", "length_ang": 1.806, "bond_order": 0.71, "charge": -0.85, "hydrogen_bonds_accepted": 1, "angle_from_the_leaving_atom": 87}, {"atoms": "Ge6–O9", "group": "OH", "length_ang": 1.804, "bond_order": 0.71, "charge": -0.84, "hydrogen_bonds_accepted": 1, "angle_from_the_leaving_atom": 89}, {"atoms": "Ge6–F10", "group": "F", "length_ang": 1.858, "bond_order": 0.49, "charge": -0.65, "hydrogen_bonds_accepted": 0, "angle_from_the_leaving_atom": 176}], "other_changing_bonds": [{"atoms": "O5–H31", "length_ang": 1.181, "bond_order": 0.45}, {"atoms": "O15–H31", "length_ang": 1.245, "bond_order": 0.39}]}, {"point": "intermediate 2", "what": "an adduct", "molecules": "Ge₂H₇O₇F + F⁻ + 6 H₂O", "free_energy_at_25_C_kJ_per_mol": {"PBE0-D3(BJ)": 11.6, "r²SCAN-D4": 2.0, "LC-ωPBE-D3(BJ)": 18.3}, "centre": "Ge6", "centre's_charge": 1.77, "centre's_neighbours": [{"atoms": "Ge6–O5", "group": "OH(Ge), which leaves", "length_ang": 2.023, "bond_order": 0.39, "charge": -0.81, "hydrogen_bonds_accepted": 0}, {"atoms": "Ge6–O7", "group": "OH", "length_ang": 1.775, "bond_order": 0.77, "charge": -0.86, "hydrogen_bonds_accepted": 1, "angle_from_the_leaving_atom": 92}, {"atoms": "Ge6–O8", "group": "OH", "length_ang": 1.8, "bond_order": 0.72, "charge": -0.84, "hydrogen_bonds_accepted": 1, "angle_from_the_leaving_atom": 86}, {"atoms": "Ge6–O9", "group": "OH", "length_ang": 1.798, "bond_order": 0.72, "charge": -0.84, "hydrogen_bonds_accepted": 1, "angle_from_the_leaving_atom": 86}, {"atoms": "Ge6–F10", "group": "F", "length_ang": 1.842, "bond_order": 0.51, "charge": -0.64, "hydrogen_bonds_accepted": 0, "angle_from_the_leaving_atom": 176}]}, {"point": "saddle 3", "what": "Between the two ends of its descents, Ge6–O5 breaks.", "unstable_mode_per_cm": "17i", "that_mode_mostly_changes": ["O5–Ge6"], "free_energy_at_25_C_kJ_per_mol": {"PBE0-D3(BJ)": 11.4, "r²SCAN-D4": 4.5, "LC-ωPBE-D3(BJ)": 15.1}, "note": "By ωB97M-V, with the thermal terms, it lies under a neighbouring minimum, and so is no barrier from that side.", "centre": "Ge6", "centre's_charge": 1.81, "centre's_neighbours": [{"atoms": "Ge6–O5", "group": "OH(Ge), which leaves", "length_ang": 2.634, "bond_order": 0.11, "charge": -0.85, "hydrogen_bonds_accepted": 0}, {"atoms": "Ge6–O7", "group": "OH", "length_ang": 1.76, "bond_order": 0.79, "charge": -0.85, "hydrogen_bonds_accepted": 1, "angle_from_the_leaving_atom": 84}, {"atoms": "Ge6–O8", "group": "OH", "length_ang": 1.773, "bond_order": 0.79, "charge": -0.84, "hydrogen_bonds_accepted": 1, "angle_from_the_leaving_atom": 71}, {"atoms": "Ge6–O9", "group": "OH", "length_ang": 1.767, "bond_order": 0.79, "charge": -0.86, "hydrogen_bonds_accepted": 1, "angle_from_the_leaving_atom": 84}, {"atoms": "Ge6–F10", "group": "F", "length_ang": 1.78, "bond_order": 0.59, "charge": -0.6, "hydrogen_bonds_accepted": 0, "angle_from_the_leaving_atom": 168}]}, {"point": "the products' complex", "molecules": "GeH₃O₃F₂⁻ + GeH₄O₄ + 6 H₂O", "free_energy_at_25_C_kJ_per_mol": {"PBE0-D3(BJ)": -18.9, "r²SCAN-D4": -30.5, "LC-ωPBE-D3(BJ)": -14.8}, "centre": "Ge6", "centre's_charge": 1.79, "centre's_neighbours": [{"atoms": "Ge6–O5", "group": "OH(Ge), which leaves", "length_ang": 4.3, "bond_order": 0, "charge": -0.86, "hydrogen_bonds_accepted": 1}, {"atoms": "Ge6–O7", "group": "OH", "length_ang": 1.807, "bond_order": 0.7, "charge": -0.84, "hydrogen_bonds_accepted": 1}, {"atoms": "Ge6–O8", "group": "OH", "length_ang": 1.794, "bond_order": 0.74, "charge": -0.88, "hydrogen_bonds_accepted": 0}, {"atoms": "Ge6–O9", "group": "OH", "length_ang": 1.789, "bond_order": 0.73, "charge": -0.85, "hydrogen_bonds_accepted": 1}, {"atoms": "Ge6–F10", "group": "F", "length_ang": 1.864, "bond_order": 0.47, "charge": -0.62, "hydrogen_bonds_accepted": 1}, {"atoms": "Ge6–F11", "group": "F", "length_ang": 1.876, "bond_order": 0.46, "charge": -0.62, "hydrogen_bonds_accepted": 1}]}], "barrier": {"at_25_C_kJ_per_mol": {"ωB97M-V": 21.9, "PBE0-D3(BJ)": 15.9, "r²SCAN-D4": 13.7, "LC-ωPBE-D3(BJ)": 19.7}, "range_over_the_methods_kJ_per_mol": 8.2, "that_range_as_percent_of_ωB97M-V's_barrier": 37, "by_ωB97M-V_it_runs": "from the separate reactants to saddle 1", "its_parts_by_ωB97M-V_kJ_per_mol": {"energy_in_a_vacuum": -123.8, "the_continuum": 71.0, "zero_point_energy": 11.6, "thermal_enthalpy": -4.6, "minus_T_times_entropy": 67.8}, "the_same_rise_by_the_structures'_B3LYP-D4_kJ_per_mol": -2.7}, "net_reaction": {"about": "That bond's reaction with the neutral reagent, between separate molecules in the continuum with no explicit water, each at 1 mol/L but for water, which is pure. Against eight measured equilibria, ωB97M-V's net reactions are 28 kJ/mol (109%) too favourable for the four in which HF replaces a borate's OH, and 6 (47%) off on average for the rest. Against the NBS tables (Wagman et al., J. Phys. Chem. Ref. Data 11, Suppl. 2, 1982), ωB97M-V in SMD hydrates a lone HF 14 kJ/mol (43%) too weakly, and a water 4 kJ/mol (16%) too strongly, which by itself makes the side with HF too high.", "smiles": "F + [OH][Ge]([OH])([OH])[O][Ge]([OH])([OH])[OH] >> [OH][Ge]([OH])([OH])[F] + [OH][Ge]([OH])([OH])[OH]", "free_energy_at_25_C_kJ_per_mol": {"ωB97M-V": -29.3, "PBE0-D3(BJ)": -27.7, "r²SCAN-D4": -31.4, "LC-ωPBE-D3(BJ)": -28.6, "CCSD(T)": -25.0}}, "other_saddles_or_held_points": {"about": "These are the structures' own B3LYP-D4 energies, with no thermal terms, above the reactants' complex. None is on the paths above.", "list": [{"between": ["the products' complex", "intermediate 1"], "is_a_saddle": true, "energy_kJ_per_mol": 29.6, "changing_bonds_ang": ["O–Ge 2.03", "O–H 1.24", "O–H 1.18"]}]}, "starts_in_the_search": 10230, "doubts": ["Some of these results are doubtful; see the notes after them."], "series": ["Ge–OGe(OH)₃, with OH or F on the centre, in which what changes is the number of F groups on the centre", "Ge(OH)₃ bound to a bridge or a halogen, in which what changes is the group that leaves", "M(OH)₃–OM(OH)₃, in which what changes is the element M", "Ge(OH)₃–OGe(OH)₃ with each etchant"], "structures_ang": {"the separate cluster": ["O -1.713 0.677 0.645", "Ge -0.489 -0.357 1.429", "O 0.066 0.239 2.997", "O -1.063 -1.975 1.843", "O 0.837 -0.387 0.258", "Ge 0.955 0.186 -1.424", "O 2.352 1.255 -1.607", "O -0.570 0.955 -1.904", "O 1.410 -1.136 -2.508", "H -2.595 0.633 1.051", "H 0.411 1.146 2.950", "H -1.401 -2.460 1.071", "H 2.268 2.072 -1.087", "H -1.192 0.974 -1.143", "H 0.725 -1.821 -2.571"], "the reactants' complex": ["O 0.313 -1.995 1.658", "Ge 1.093 -0.394 1.740", "O 1.000 0.202 3.391", "O 2.791 -0.451 1.279", "O 0.266 0.732 0.616", "Ge -1.422 0.759 0.001", "O -2.565 0.350 1.280", "O -1.805 2.415 -0.451", "O -1.523 -0.391 -1.352", "F -0.147 3.202 -2.274", "F 2.379 0.499 -2.745", "O -2.375 -2.153 2.138", "O 0.106 -2.564 -0.959", "O -0.240 0.738 -3.404", "O -1.529 1.096 3.789", "O 1.739 2.161 -1.135", "O 2.738 -1.575 -1.164", "H 0.265 -2.318 0.716", "H 0.088 0.552 3.589", "H 2.864 -0.868 0.370", "H -2.563 -0.620 1.534", "H -1.198 2.765 -1.168", "H 0.958 2.677 -1.618", "H -1.067 -0.006 -2.163", "H -2.707 -2.836 1.536", "H -1.392 -2.177 2.038", "H -0.265 -3.389 -1.306", "H -0.548 -1.851 -1.169", "H 0.713 0.526 -3.260", "H -0.299 1.681 -3.122", "H -1.954 0.919 2.918", "H -1.567 2.058 3.895", "H 1.291 1.649 -0.406", "H 2.071 1.423 -1.845", "H 2.638 -0.819 -1.798", "H 1.853 -1.998 -1.152"], "saddle 1": ["O 0.267 -2.606 0.776", "Ge 0.763 -0.977 1.252", "O 0.681 -0.781 3.001", "O 2.451 -0.636 0.824", "O -0.226 0.252 0.422", "Ge -1.934 0.331 -0.014", "O -2.735 -0.676 1.236", "O -2.584 1.969 0.262", "O -2.388 -0.483 -1.535", "F -1.064 1.768 -1.906", "F 1.442 -1.164 -2.940", "O 2.698 1.782 -0.426", "O -0.471 -2.576 -1.807", "O -1.751 2.818 2.809", "O -1.742 0.169 3.693", "O 1.201 1.224 -2.504", "O 3.280 -1.996 -1.302", "H 0.006 -2.634 -0.191", "H -0.208 -0.432 3.300", "H 2.767 -1.196 0.052", "H -3.692 -0.762 1.099", "H -2.234 2.526 -0.460", "H 0.195 1.461 -2.234", "H -2.080 0.107 -2.251", "H 2.670 0.940 0.095", "H 3.632 1.916 -0.650", "H 0.242 -2.062 -2.268", "H -1.225 -1.952 -1.769", "H -0.851 3.165 2.719", "H -2.031 2.607 1.889", "H -2.216 -0.206 2.918", "H -1.709 1.132 3.486", "H 1.797 1.449 -1.719", "H 1.289 0.197 -2.688", "H 3.165 -2.952 -1.194", "H 2.594 -1.722 -1.972"], "intermediate 1": ["O -2.770 1.474 0.562", "Ge -1.450 0.304 0.804", "O -0.491 0.713 2.259", "O -2.271 -1.241 1.063", "O -0.370 0.249 -0.585", "Ge -0.269 1.439 -2.045", "O 1.494 1.231 -2.263", "O -1.410 0.358 -2.949", "O -0.834 2.803 -0.968", "F -0.322 2.618 -3.505", "F 2.842 1.084 0.082", "O 2.710 -1.171 0.777", "O -2.913 -1.722 -1.794", "O 1.037 2.715 1.235", "O 0.863 -2.090 -0.838", "O 1.187 -1.308 2.914", "O -0.377 -3.129 1.445", "H -2.398 2.212 0.035", "H 0.109 1.474 2.018", "H -1.621 -1.978 1.244", "H 1.950 1.087 -1.401", "H -1.622 0.738 -3.816", "H -0.934 3.618 -1.485", "H 0.066 -2.970 0.584", "H 2.784 -0.095 0.469", "H 2.213 -1.214 1.652", "H -2.383 -0.986 -2.175", "H -2.761 -1.662 -0.832", "H 0.427 2.918 0.495", "H 1.737 2.155 0.822", "H 0.360 -1.228 -0.860", "H 1.037 -2.342 -1.757", "H 0.573 -0.536 2.798", "H 1.528 -1.267 3.820", "H 2.093 -1.605 0.107", "H 0.188 -2.647 2.086"], "saddle 2": ["O -3.694 0.726 0.165", "Ge -2.192 0.124 0.874", "O -1.391 1.332 1.894", "O -2.618 -1.286 1.842", "O -1.055 -0.325 -0.450", "Ge -0.854 0.342 -2.289", "O 0.396 1.525 -1.822", "O -0.380 -1.339 -2.748", "O -2.602 0.790 -2.274", "F -0.714 0.872 -4.065", "F 0.478 2.411 0.584", "O 2.078 0.691 1.711", "O 2.193 -1.895 -1.829", "O 0.246 0.280 3.825", "O 0.968 -1.322 0.444", "O 2.988 0.725 -2.179", "O -0.295 -2.254 2.857", "H -3.523 0.866 -0.800", "H -0.666 1.817 1.370", "H -1.810 -1.694 2.260", "H 0.380 1.806 -0.857", "H -0.305 -1.383 -3.715", "H -2.848 1.235 -3.101", "H 0.221 -2.182 2.029", "H 1.644 0.575 2.582", "H 1.539 1.409 1.277", "H 1.309 -1.814 -2.255", "H 2.605 -1.014 -2.005", "H 0.121 0.652 4.711", "H -0.428 0.713 3.244", "H -0.067 -0.815 -0.028", "H 1.528 -1.602 -0.342", "H 3.279 0.982 -3.067", "H 2.059 1.061 -2.104", "H 1.463 -0.573 0.911", "H -0.052 -1.436 3.349"], "intermediate 2": ["O -3.716 0.677 0.162", "Ge -2.221 0.106 0.901", "O -1.409 1.322 1.893", "O -2.610 -1.318 1.853", "O -1.087 -0.328 -0.457", "Ge -0.850 0.373 -2.339", "O 0.415 1.505 -1.819", "O -0.405 -1.319 -2.763", "O -2.586 0.836 -2.261", "F -0.709 0.912 -4.095", "F 0.426 2.408 0.564", "O 2.112 0.769 1.733", "O 2.197 -1.939 -1.879", "O 0.250 0.292 3.829", "O 1.023 -1.370 0.502", "O 3.011 0.695 -2.155", "O -0.275 -2.245 2.832", "H -3.526 0.847 -0.794", "H -0.694 1.811 1.354", "H -1.788 -1.714 2.263", "H 0.370 1.802 -0.857", "H -0.326 -1.387 -3.729", "H -2.859 1.296 -3.071", "H 0.245 -2.144 2.006", "H 1.664 0.632 2.593", "H 1.541 1.446 1.282", "H 1.299 -1.828 -2.262", "H 2.612 -1.056 -2.028", "H 0.115 0.664 4.713", "H -0.428 0.714 3.246", "H -0.215 -0.762 -0.088", "H 1.558 -1.656 -0.283", "H 3.309 0.975 -3.034", "H 2.083 1.032 -2.078", "H 1.513 -0.609 0.920", "H -0.042 -1.437 3.345"], "saddle 3": ["O -3.030 1.560 1.190", "Ge -1.903 0.250 1.593", "O -0.596 0.744 2.683", "O -2.864 -0.997 2.399", "O -1.226 -0.285 0.038", "Ge -0.526 1.371 -1.886", "O 1.104 1.124 -1.271", "O -1.400 0.005 -2.604", "O -1.507 2.529 -0.982", "F -0.154 2.203 -3.415", "F 1.442 1.510 1.243", "O 2.567 -0.893 1.237", "O 0.646 -2.261 -2.571", "O 0.095 3.743 0.775", "O 0.481 -2.309 0.192", "O 2.841 -0.588 -2.497", "O -1.367 -3.260 2.053", "H -2.682 2.014 0.388", "H 0.197 1.049 2.160", "H -2.369 -1.858 2.361", "H 1.199 1.246 -0.277", "H -1.790 -0.491 -1.859", "H -0.930 3.048 -0.344", "H -0.686 -2.990 1.393", "H 2.188 0.020 1.299", "H 2.758 -1.151 2.151", "H -0.060 -1.607 -2.730", "H 1.475 -1.731 -2.646", "H -0.398 3.970 1.578", "H 0.648 2.959 1.025", "H -0.573 -1.040 0.128", "H 0.603 -2.400 -0.785", "H 3.114 -0.193 -3.338", "H 2.276 0.096 -2.063", "H 1.289 -1.858 0.545", "H -0.862 -3.528 2.836"], "the products' complex": ["O -2.193 1.463 1.184", "Ge -0.626 0.978 1.862", "O 0.742 1.676 0.982", "O -0.448 1.748 3.454", "O -0.575 -0.794 1.930", "Ge 1.785 -1.122 -1.651", "O 1.896 -2.437 -0.418", "O 2.557 -1.388 -3.247", "O 0.962 0.437 -1.342", "F 3.349 -0.410 -0.926", "F 0.204 -1.884 -2.312", "O 1.915 -1.688 2.223", "O -1.558 -2.288 -0.198", "O 3.286 0.678 1.616", "O -3.237 -0.260 -0.618", "O -1.773 3.376 -0.825", "O -1.469 1.041 -2.344", "H -2.599 0.791 0.570", "H 0.853 1.231 0.091", "H -1.130 1.461 4.082", "H 1.171 -3.072 -0.535", "H 3.474 -1.070 -3.227", "H 0.057 0.521 -1.750", "H -4.179 -0.482 -0.648", "H 1.963 -2.035 1.300", "H 0.357 -1.129 2.103", "H -0.961 -2.173 -0.965", "H -1.130 -1.795 0.540", "H 3.430 0.324 0.714", "H -2.740 -1.114 -0.485", "H 2.457 -0.866 2.175", "H 2.432 1.155 1.528", "H -1.974 2.808 -0.047", "H -2.596 3.855 -1.006", "H -1.542 1.936 -1.940", "H -2.162 0.531 -1.870"]}, "notes_on_the_results": {"doubts": ["For saddle 3: the surface is so flat that the vibrations don't confirm it as a saddle."]}, "run_times": ["search by a learned potential (OrbMol-v2) plus a model of solvation (36 atoms): 769 s on 32 vCPUs (Intel Xeon).", "convergence of saddles, with the descents to their ends, by B3LYP-D4 in C-PCM water, in PySCF, 4 runs (36 atoms): 1,339 to 1,640 s each on 16 vCPUs (AMD EPYC, Intel Xeon).", "relaxation of the lowest candidates by B3LYP-D4 in C-PCM water, in PySCF, 6 runs (36 atoms): 92 to 1,172 s each on 16 vCPUs (AMD EPYC, Intel Xeon).", "vibrations by B3LYP-D4 in C-PCM water, in PySCF, 14 runs (36 atoms): 847 to 1,842 s each on 32 vCPUs (AMD EPYC, Intel Xeon).", "def2-TZVPD single points in PySCF, in four functionals in SMD water, and in ωB97M-V also in C-PCM and a vacuum, 10 runs (36 atoms): 839 to 1,554 s each on 16 vCPUs (AMD EPYC, Intel Xeon).", "search by a learned potential (OrbMol-v2) plus a model of solvation, 2 runs (15 to 21 atoms): 130 to 1,103 s each on 16 vCPUs (AMD EPYC).", "relaxation of the lowest candidates by B3LYP-D4 in C-PCM water, in PySCF (15 atoms): 366 s on 8 vCPUs (Intel Xeon).", "vibrations by B3LYP-D4 in C-PCM water, in PySCF, 2 runs (15 to 21 atoms): 256 to 340 s each on 16 vCPUs (AMD EPYC).", "relaxation of the lowest candidates by B3LYP-D4 in C-PCM water, in PySCF, 4 runs (2 to 21 atoms): 12 to 281 s each on 4 vCPUs (AMD EPYC, Intel Xeon).", "search by a learned potential (OrbMol-v2) plus a model of solvation, 3 runs (2 to 9 atoms): 11 to 198 s each on 4 vCPUs (AMD EPYC, Intel Xeon).", "vibrations by B3LYP-D4 in C-PCM water, in PySCF, 3 runs (2 to 9 atoms): 7 to 126 s each on 4 vCPUs (AMD EPYC).", "def2-TZVPD single points in PySCF, in four functionals in SMD water, and in ωB97M-V also in C-PCM and a vacuum, 5 runs (2 to 21 atoms): 11 to 374 s each on 4 vCPUs (AMD EPYC)."]}